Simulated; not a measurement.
{"formula": "Cs2Ag2PaSe4", "space_group": "C2/m", "property": "refractive index and optical absorption", "method": {"name": "r²SCAN+rVV10 by independent particles, moved to HSE06's gap, without excitons, local fields, phonons or spin–orbit coupling", "program": "dft", "known_error": "We have no test on magnets, and in our tests on 54 other crystals with direct gaps over 1.2 eV, it missed the refractive index measured below the gap by 3% on average."}, "notes": ["Spin–orbit coupling, which is left out, splits a partly filled f shell, and may change the gap and this spectrum markedly.", "The onsets share the error of HSE06's gap. We have no test on such magnets, and in our tests on four magnetic dioxides of actinides HSE06 missed the measured gap by 0.3 eV on average.", "The remaining notes are on the crystal's structure and ground state.", "Few compounds of Pa have been made, so a missing competing phase is likelier than usual.", "A partly filled 5f shell has several states in r²SCAN, and a calculation can end in one that is up to 0.1 eV per atom above the lowest, with another gap and another ranking of the magnetic orders.", "r²SCAN puts the filled 5f levels of protactinium too high and the empty ones too low, so the real gap may be much wider than r²SCAN's.", "With spin–orbit coupling a gap in r²SCAN+rVV10 is usually too narrow, so it needn't be nearer the real one than the gap without.", "r²SCAN+rVV10 can choose the wrong magnetic order, or give one to a crystal that really has none."], "caution": "Some of these results are doubtful; see the notes after them.", "structure": {"cell": {"a": 15.664, "b": 4.31, "c": 8.422, "beta": 108.76}, "sites": [["Cs", "4i", 0.1364, 0, 0.5688], ["Ag", "4i", 0.3173, 0, 0.0165], ["Pa", "2a", 0, 0, 0], ["Se", "4i", 0.19, 0, 0.1803], ["Se", "4i", 0.4864, 0, 0.2245]], "relaxed_in": "r²SCAN+rVV10", "starting_structure": "a calculated one from the Alexandria database"}, "values": {"refractive_index_at_long_wavelengths": 2.31, "electronic_permittivity": 5.35, "refractive_index_at_589_nm": 2.43, "refractive_index_at_589_nm_by_polarisation": {"nearly perpendicular to the ab plane": 2.34, "along b": 2.45, "at 8° from a": 2.51}, "birefringence_at_long_wavelengths": 0.145, "birefringence_at_589_nm": 0.173, "abbe_number": null, "onset_of_direct_absorption_at_1_per_μm_eV": 2.4, "onset_above_band_gap_eV": 0.39, "onset_of_direct_absorption_at_10_per_μm_eV": 3.76, "direct_absorption_at_589_nm_per_μm": 0.41, "efficiency_of_an_ideal_solar_cell_0.5_μm_thick_by_direct_absorption_percent": 9.3}, "ground_state": {"method": "r²SCAN+rVV10", "program": "dft", "energy_above_hull_meV_per_atom": 0, "magnetic_order": "antiferromagnetic"}, "notes_on_the_results": {"notes": ["Every transition is moved up by 1.21 eV, which makes the least direct gap 2.01 eV, as in HSE06. That is also its band gap.", "The transition across r²SCAN+rVV10's least direct gap is weak: its Kane energy 2|p|²/m is 0.02 eV, as a mean over polarisations. The first transition at that point whose mean Kane energy is 1 eV or more lies 1.31 eV higher.", "Direct absorption that is under 1 per μm, but can still matter in a thick piece, begins at the least direct gap of 2.01 eV.", "Some polarisation reaches 1 per μm at 2.02 eV, but from 2.51 to 2.71 eV none does, and only at 3.16 eV do they all. The first polarisation lies along a and the last at 35° from a, 34° apart. In between, the strongest absorption falls back to 0.04 per μm, at 2.58 eV.", "Up to 9 eV, the mean ε₂, smoothed by 0.1 eV, has peaks of 6.7 at 4.8 eV, 6.5 at 5.9 eV and 6.2 at 7.9 eV.", "Light of 589 nm lies above the direct gap, so the index there is the real part of a complex one, which we haven't tested and which can change fast with the wavelength. The mean index rises by 0.0733 from 656 to 486 nm, for an Abbe number of 19.6, which doesn't count, since the crystal absorbs at or near those wavelengths.", "Sunlight (AM1.5G) offers 14.3 mA/cm² above the band gap of 2.01 eV, of which a film 500 nm thick on a mirror, with no reflection at its front, absorbs 6.0. With only the radiative loss of a perfect absorber with that gap, a film's efficiency would be 9.3%. That is as uncertain as the absorption near the edge.", "The shift exceeds the gap that it corrects, so the strength of the absorption near the edge is uncertain. Where that absorption is strong, the index is uncertain too, even at long wavelengths. In a magnet one shift for all transitions is crude, and those within an ion's own shell, which colour many such crystals, are missing. With Pa, spin–orbit coupling could lower the edge by anything from almost nothing to about 1.2 eV, and no value from this spectrum is corrected for that. If p, d or f levels of Pa form a band edge, spin–orbit coupling mixes them, which can brighten a weak or forbidden transition, though not one that parity forbids, and can shrink the spread between polarisations. r²SCAN+rVV10 misplaces the f levels of Pa, so the transitions from or to them are unreliable.", "A weaker band lies below the main absorption, and the onset at 1 per μm may be either's.", "The remaining notes are on the crystal's structure and ground state.", "The ground state's moments on protactinium are the spins alone, without the orbital moments that spin–orbit coupling brings. The real moments on protactinium, and their order, may be quite different, or they may vanish.", "The ground state's band edges weren't searched for again with spin–orbit coupling, so its gap with that may be too wide."]}, "run_times": {"this_property": ["HSE06 single point with band energies, 2 runs (18 atoms, 18 k-points, bands at 9 k-points, spin-polarised): 10 to 20 min each on 32 vCPUs.", "PBEsol+U single point, 2 runs (18 atoms, 8 k-points, spin-polarised): 39 s to 8.6 min each on 4 vCPUs (Intel Xeon).", "PBEsol+U search for the lowest filling of the orbitals (18 atoms, 8 k-points, spin-polarised, light settings): 5.4 min on 4 vCPUs (Intel Xeon).", "r²SCAN+rVV10 single point with independent-particle optics, with its SCF unconverged (18 atoms, 80 k-points, 119 empty bands, spin-polarised): 5.9 min on 16 vCPUs (Intel Xeon).", "r²SCAN+rVV10 single point with independent-particle optics (18 atoms, 80 k-points, 119 empty bands, k·p interpolation between the k-points, spin-polarised): 60 min on 32 vCPUs (Intel Xeon).", "r²SCAN+rVV10 single point with independent-particle optics (18 atoms, 80 k-points, 1 k-point for the optics, 53 empty bands, spin-polarised): 13 min on 16 vCPUs (Intel Xeon).", "Together these used 54 vCPU-hours."]}}